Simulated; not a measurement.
{"formula": "Lu2MgWO6", "space_group": "P1", "property": "refractive index and optical absorption", "method": {"name": "r²SCAN+U by independent particles, moved to HSE06's gap, without excitons, local fields, phonons or spin–orbit coupling", "program": "dft", "known_error": "We have no test on magnets, and in our tests on 54 other crystals with direct gaps over 1.2 eV, it missed the refractive index measured below the gap by 3% on average."}, "notes": ["In a magnet one shift for all transitions is crude, and those within an ion's own shell, which colour many such crystals, are missing. If p, d or f levels of W form a band edge, spin–orbit coupling mixes them, which can brighten a weak or forbidden transition, though not one that parity forbids, and can shrink the spread between polarisations.", "Spin–orbit coupling, which is left out, may change the gap and this spectrum.", "r²SCAN puts lutetium's filled 4f level too high, so it may form the valence top here or mix into it, where a real crystal's doesn't.", "The onsets share the error of HSE06's gap. In our one test on a magnet of a 4d or 5d metal HSE06's gap was about 2 eV wider than the measured one, and in 44 magnetic insulators of 3d metals it missed by 0.7 eV on average.", "The remaining notes are on the crystal's structure and ground state.", "The gap in r²SCAN+U may be too narrow, but a U on Mo or W can also open a gap in a crystal that is really a metal.", "The magnetic orders were compared without spin–orbit coupling, which is strong on W, and can change which is lowest.", "r²SCAN+U can choose the wrong magnetic order, or give one to a crystal that really has none."], "caution": "Some of these results are doubtful; see the notes after them.", "structure": {"cell": {"a": 5.357, "b": 5.453, "c": 5.471, "alpha": 60.96, "beta": 61.77, "gamma": 89.21}, "sites": [["Lu", "1a", 0, 0, 0], ["Lu", "1a", 0.4187, 0.499, 0.0121], ["Mg", "1a", 0.2222, 0.7817, 0.4931], ["W", "1a", 0.7095, 0.2842, 0.5019], ["O", "1a", 0.0269, 0.1014, 0.3595], ["O", "1a", 0.0556, 0.6065, 0.3412], ["O", "1a", 0.3501, 0.4258, 0.6793], ["O", "1a", 0.3953, 0.9311, 0.6653], ["O", "1a", 0.6062, 0.0906, 0.9837], ["O", "1a", 0.8017, 0.5742, 0.0392]], "relaxed_in": "r²SCAN+U (U = 3 eV on W)", "starting_structure": "a calculated one from the Alexandria database"}, "values": {"refractive_index_at_long_wavelengths": 2.14, "electronic_permittivity": 4.58, "refractive_index_at_589_nm": 2.16, "refractive_index_at_589_nm_by_polarisation": {"at 14° from b": 2.09, "at 16° from a": 2.19, "nearly perpendicular to the ab plane": 2.2}, "birefringence_at_long_wavelengths": 0.051, "birefringence_at_589_nm": 0.104, "abbe_number": null, "onset_of_direct_absorption_at_1_per_μm_eV": 1.91, "onset_above_band_gap_eV": 0.07, "onset_of_direct_absorption_at_10_per_μm_eV": 4.29, "direct_absorption_at_589_nm_per_μm": 0.31, "efficiency_of_an_ideal_solar_cell_0.5_μm_thick_by_direct_absorption_percent": 9.9}, "ground_state": {"method": "r²SCAN+U", "program": "dft", "energy_above_hull_meV_per_atom": 152, "magnetic_order": "antiferromagnetic"}, "notes_on_the_results": {"notes": ["Every transition is moved down by 0.25 eV, which makes the least direct gap 1.85 eV, as in HSE06. That is also its band gap, to within 0.02 eV.", "The transition across r²SCAN+U's least direct gap is weak: its Kane energy 2|p|²/m is 0.01 eV, as a mean over polarisations. No transition at that point up to 3.0 eV higher has a mean Kane energy of 1 eV.", "Some polarisation reaches 1 per μm at 1.89 eV, and each has done so by 2.86 eV. But they don't all reach it at once until 3.17 eV.", "Up to 9 eV, the mean ε₂, smoothed by 0.1 eV, has peaks of 0.24 at 2.0 eV, 0.36 at 3.3 eV and 6.2 at 7.9 eV.", "Light of 589 nm lies above the direct gap, so the index there is the real part of a complex one, which we haven't tested and which can change fast with the wavelength. The mean index doesn't rise from 656 nm to 486, where it is 2.25 and 2.24, so it has no Abbe number.", "Sunlight (AM1.5G) offers 18.5 mA/cm² above the band gap of 1.84 eV, of which a film 500 nm thick on a mirror, with no reflection at its front, absorbs 7.1. With only the radiative loss of a perfect absorber with that gap, a film's efficiency would be 9.9%.", "HSE06 can hold up moments and open a false gap in a compound of a 4d or 5d metal that is really a metal, as many ruthenates and molybdates are.", "The remaining notes are on the crystal's structure and ground state.", "The lowest calculated mixture of competing phases rests on the fitted energy of W, with which that metal's compounds are usually off by 0.1 eV for each of its atoms, and seldom by over 0.3. Alloys and other metal-rich compounds of W are left out in r²SCAN+U, and one of them might lower the mixture."]}, "run_times": {"this_property": ["HSE06 single point with band energies, 2 runs (20 atoms, 32 k-points, bands at 2 k-points, spin-polarised): 89 s to 1.9 min each on 16 vCPUs (Intel Xeon).", "PBEsol+U single point, 2 runs (20 atoms, 12 k-points, spin-polarised): 12 to 18 s each on 4 vCPUs (Intel Xeon).", "PBEsol+U search for the lowest filling of the orbitals (20 atoms, 12 k-points, spin-polarised, light settings): 1.8 min on 4 vCPUs (Intel Xeon).", "r²SCAN+U single point with independent-particle optics (20 atoms, 196 k-points, 194 bands, k·p interpolation between the k-points, spin-polarised): 3.7 min on 16 vCPUs (Intel Xeon).", "r²SCAN+U single point with independent-particle optics (20 atoms, 196 k-points, 1 k-point for the optics, 58 empty bands, spin-polarised): 3.0 min on 16 vCPUs (Intel Xeon).", "Together these used 2.8 vCPU-hours."]}}